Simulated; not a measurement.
{"formula": "Sr2InTaO6", "space_group": "C2/m", "property": "vacancy", "of": {"defect": "O vacancy", "site": ["O", "8j", 0.0415, 0.2585, 0.3029], "charge": 0}, "method": {"name": "r²SCAN supercell, relaxed in a fixed cell", "program": "dft", "known_error": "In 25 pure metals the vacancy's energy was 0.3 eV from the measured one on average and up to 1.1 eV off, and O's in twelve oxides 0.8 eV and up to 1.9; no alloy or metallic compound was checked, and of magnetic compounds only two oxides, whose O vacancies were 0.3 and 0.9 eV too high."}, "notes": ["It is in a supercell of 60 atoms that repeats every 10.0 Å.", "In the compound the chemical potential of O is at most its element's, and wherever it is lower, the vacancy costs less by as much.", "Only the neutral defect was calculated, though in a crystal with a gap a charged one may cost less.", "An element's sites are numbered in the order in which the structure lists them.", "The values leave out spin–orbit coupling.", "The remaining notes are on the crystal's structure and ground state.", "In a wide-gap oxide of Ti, V, Nb, Ta, Mo or W, the gap in r²SCAN is typically 0 to 15% below the measured edge of absorption, by our tests."], "values": {"formation_energy_with_its_atom_put_in_its_element_eV": 5.23, "the_same_with_no_atom_moved_eV": 6.22, "element_as": "O₂ molecules", "change_of_net_moment_muB": 0.0}, "structure": {"cell": {"a": 9.923, "b": 5.746, "c": 5.785, "beta": 125.39}, "sites": [["Sr", "4i", 0.2495, 0, 0.7412], ["In", "2a", 0, 0, 0], ["Ta", "2d", 0, 0.5, 0.5], ["O", "4i", 0.261, 0, 0.1848], ["O", "8j", 0.0415, 0.2585, 0.3029]], "relaxed_in": "r²SCAN", "starting_structure": "a calculated one from the Materials Project"}, "ground_state": {"method": "r²SCAN", "program": "dft", "energy_above_hull_meV_per_atom": 0, "magnetic_order": "none"}, "notes_on_the_results": {"notes": ["Of the sites that DFT relaxed, the cheapest is O2.", "Relaxing moves the nearest atoms: 1 Ta by 0.08 Å outwards; 1 In by 0.59 Å inwards. The only distance that shortens by 0.4 Å or more, to under 3.6 Å, is In–Ta, from 4.08 to 3.57 Å.", "The crystal's gap in r²SCAN is 4.68 eV, and the vacancy leaves 2.0 electrons in it, about 1.7 eV above the valence band.", "A learned potential (PET-OMat) gave DFT its first guesses, and found no other low minimum by pushing the atoms around this vacancy. From the undistorted crystal, DFT reached the same energy. Also relaxed: O1, at the same energy (its largest move is In's 0.62 Å, its shortest new contact is In–Ta at 3.51 Å and its highest filled level lies about 1.6 eV above the valence band)."]}, "run_times": {"this_property": ["The learned potential PET-OMat, relaxations of a supercell with a vacancy (59 atoms, 2 defect positions): 60 s on 16 vCPUs (AMD EPYC).", "r²SCAN relaxation in a fixed cell, 5 runs (8 k-points): from 26 s (59 atoms, 6 steps) to 40 s (59 atoms, 11 steps) on 16 vCPUs (AMD EPYC), summing to 2.7 min.", "r²SCAN single point, 12 runs (59 atoms): from 15 s (8 k-points) to 34 s (3×3×3 k-mesh) on 16 vCPUs (AMD EPYC), summing to 5.0 min.", "r²SCAN single point, 2 runs (10 atoms): 9 s (48 k-points) and 17 s (162 k-points) on 4 vCPUs (AMD EPYC).", "Together these used 2.3 vCPU-hours.", "Its runs, timed or not, include those on the perfect crystal, but not any shared ones behind its element's energy."]}}